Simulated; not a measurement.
{"material": "Mg(0001) on ZrO₂(−111) (baddeleyite structure)", "family": "metal films on ceramics with which they would react", "design": {"metal": "Mg(0001)", "substrate": "ZrO2(-111)"}, "interface": "Mg(0001) on ZrO₂(−111) (baddeleyite structure)", "metal_structure": "hcp", "model": "A clean film on a clean face, at 0 K. It is strained to a common cell with at least six of its atoms to a layer, and never to a smaller one or a multiple of that, even where the two lattices match, so it usually meets the face at many different sites. The work of adhesion is the work to part them, or twice the metal's surface energy if that is less. The contact angle follows from it by the Young–Dupré equation.", "method": "r²SCAN+rVV10 with PAW at 450 eV, in the DFT code. The learned potential PET-MAD searched for the face's reconstruction and the film's placing, and DFT relaxed the lowest that it found, with the ceramic's lower half held and the film's outer layers rigid. There is no dipole correction. Each material's crystal and surface energy, and an insulator's band edges, were calculated once beforehand, and aren't among this design's timed runs.", "check_against_measurements": {"summary": "This method failed its check. On 45 pairs that would react, changes in the work of adhesion were 1.3 J/m² from those of liquid drops, mostly read at second hand, where 0.45 was allowed and predicting none gives 0.94. Under half of the large changes had the right sign. The drops' works were divided by 0.78, for temperature. A real drop lies on the products of its reaction, while this film lies on the unreacted crystal. The angle was not scored, and the height and any barrier are unchecked.", "properties": {}}, "warnings": ["To fit the cell, the film is strained by over 7% in one direction, far more than a thick film would hold. The work to part is that strained film's, while the metal's surface energy, which sets the contact angle and caps the work of adhesion, is the unstrained one.", "A barrier below about 1 eV may be no barrier at all, since r²SCAN's Fermi level stops near its own conduction edge, which lies up to 0.8 eV below HSE06's."], "work_of_adhesion_J_per_m2": 1.03, "work_to_part_J_per_m2": 1.03, "work_to_part_before_sides_relax_J_per_m2": 1.48, "work_to_part_by_PET_MAD_J_per_m2": 0.84, "given_back_as_sides_relax_J_per_m2": {"film": 0.08, "ceramic": 0.37}, "contact_angle_degrees": 57, "metal_surface_energy_J_per_m2": 0.66, "ceramic_surface_energy_mean_of_both_faces_J_per_m2": 1.38, "first_layer_above_highest_ceramic_atom_angstrom": 1.53, "first_layer_to_nearest_ceramic_atom": {"Mg–O": {"least_angstrom": 1.93, "mean_angstrom": 2.41, "film_atoms": 10, "film_atoms_near_the_least": 7, "near_means_within_angstrom": 0.35}, "Mg–Zr": {"least_angstrom": 3.1, "mean_angstrom": 3.29, "film_atoms": 10, "film_atoms_near_the_least": 8, "near_means_within_angstrom": 0.35}}, "in_the_top_angstrom_of_a_cell_of_the_bare_face": "4 O and 1 Zr", "area_angstrom2": 88.7, "film_principal_strains": [0.0833, -0.0673], "angle_as_laid_between_film_shortest_in_plane_bond_and_face_shortest_repeat_degrees": 0.0, "k_mesh": [4, 2, 1], "electron_barrier_with_HSE06_edges_eV": 0.95, "ceramic_HSE06_gap_on_its_mesh_eV": 5.23, "barrier_range_over_the_middle_atoms_eV": 0.77, "barrier_definition": "The bulk's HSE06 conduction edge, lined up on the electrostatic potential at the slab's middle atoms, less the slab's r²SCAN+rVV10 Fermi level. The range is the span of those atoms' line-ups. That span is between single sites of a thin, relaxed slab, and isn't the mean's error. In 173 test designs the innermost atoms alone moved the mean by at most about 0.25 eV.", "bulk_HSE06_and_r2SCAN_edges_seconds_on_16_CPUs": 103, "crystals": ["ZrO₂ is indexed in P21/c, with a = 5.131 Å, b = 5.232 Å, c = 5.290 Å, β = 99.2°, as DFT relaxed it."], "structure_relaxed_by_PET_MAD": {"cell_angstrom": [[6.755, 0.0, 0.0], [-0.245, 13.131, 0.0], [0.0, 0.0, 29.18]], "elements": ["O", "O", "O", "O", "O", "O", "Zr", "Zr", "O", "O", "Zr", "Zr", "Zr", "Zr", "O", "O", "Zr", "Zr", "O", "O", "O", "O", "O", "O", "O", "O", "O", "O", "O", "O", "Zr", "Zr", "O", "O", "Zr", "Zr", "Zr", "Zr", "O", "O", "Zr", "Zr", "O", "O", "O", "O", "O", "O", "O", "O", "O", "O", "O", "O", "Zr", "Zr", "O", "O", "Zr", "Zr", "Zr", "Zr", "O", "O", "Zr", "Zr", "O", "O", "O", "O", "O", "O", "Mg", "Mg", "Mg", "Mg", "Mg", "Mg", "Mg", "Mg", "Mg", "Mg", "Mg", "Mg", "Mg", "Mg", "Mg", "Mg", "Mg", "Mg", "Mg", "Mg", "Mg", "Mg", "Mg", "Mg", "Mg", "Mg", "Mg", "Mg", "Mg", "Mg", "Mg", "Mg", "Mg", "Mg", "Mg", "Mg", "Mg", "Mg", "Mg", "Mg"], "positions_angstrom": [[1.728, 1.572, 5.5], [4.982, 8.137, 5.5], [4.702, 2.448, 5.938], [1.202, 9.013, 5.938], [3.224, 5.801, 6.017], [6.479, 12.367, 6.017], [6.711, 1.498, 6.373], [3.211, 8.064, 6.373], [0.113, 3.634, 6.358], [3.368, 10.199, 6.358], [4.855, 4.407, 6.643], [1.355, 10.973, 6.643], [1.436, 5.115, 6.913], [4.691, 11.681, 6.913], [6.225, 6.0, 6.698], [2.725, 12.566, 6.698], [3.099, 1.501, 6.938], [6.354, 8.067, 6.938], [2.896, 3.671, 7.44], [6.15, 10.236, 7.44], [5.1, 0.525, 7.634], [1.6, 7.091, 7.634], [1.13, 1.45, 7.989], [4.385, 8.015, 7.989], [5.102, 4.09, 8.623], [1.602, 10.656, 8.623], [1.15, 4.805, 9.0], [4.405, 11.371, 9.0], [3.37, 1.708, 9.226], [-0.13, 8.273, 9.226], [3.125, 3.917, 9.546], [6.38, 10.483, 9.546], [3.343, 5.962, 9.634], [-0.157, 12.528, 9.634], [4.875, 0.29, 9.808], [1.375, 6.855, 9.808], [1.389, 0.954, 9.969], [4.644, 7.52, 9.969], [6.176, 1.858, 10.183], [2.671, 8.424, 10.179], [6.382, 3.9, 10.237], [2.89, 10.456, 10.225], [6.17, 6.1, 10.568], [2.683, 12.665, 10.579], [1.625, 2.995, 10.824], [4.884, 9.558, 10.801], [4.414, 3.825, 11.182], [0.921, 10.374, 11.166], [1.616, 6.333, 11.823], [4.875, 12.91, 11.852], [1.194, 0.646, 12.174], [4.401, 7.235, 12.175], [6.638, 4.149, 12.405], [3.148, 10.68, 12.38], [6.387, 6.316, 12.736], [2.932, 12.878, 12.73], [3.324, 1.788, 12.905], [6.556, 8.389, 12.935], [1.304, 2.656, 12.949], [4.579, 9.227, 12.935], [4.682, 3.353, 13.153], [1.182, 9.906, 13.128], [2.653, 4.118, 13.676], [5.869, 10.812, 13.533], [2.856, 6.284, 13.424], [6.215, 12.902, 13.406], [6.131, 1.92, 13.521], [2.674, 8.489, 13.689], [4.846, 5.42, 13.929], [1.41, 11.888, 13.877], [0.939, 6.239, 14.298], [4.244, 12.796, 14.44], [8.217, 11.443, 15.874], [7.971, 6.178, 16.201], [9.779, 8.72, 15.728], [11.599, 11.206, 15.534], [7.686, 1.136, 16.21], [9.439, 3.586, 15.745], [11.422, 6.117, 15.929], [6.353, 8.756, 16.034], [11.0, 0.995, 15.901], [6.059, 3.478, 16.222], [8.177, 9.498, 18.463], [7.735, 4.252, 18.571], [9.68, 6.936, 18.554], [11.509, 9.525, 18.532], [6.647, 12.091, 18.369], [9.197, 1.687, 18.648], [11.014, 4.285, 18.532], [6.219, 6.875, 18.557], [10.087, 12.133, 18.402], [5.704, 1.644, 18.629], [8.515, 11.441, 21.117], [7.938, 6.188, 21.117], [9.915, 8.814, 21.117], [11.893, 11.441, 21.117], [7.36, 0.936, 21.117], [9.338, 3.562, 21.117], [11.315, 6.188, 21.117], [6.538, 8.814, 21.117], [10.738, 0.936, 21.117], [5.961, 3.562, 21.117], [8.323, 9.69, 23.68], [7.745, 4.437, 23.68], [9.723, 7.064, 23.68], [11.7, 9.69, 23.68], [6.923, 12.316, 23.68], [9.145, 1.811, 23.68], [11.123, 4.437, 23.68], [6.346, 7.064, 23.68], [10.3, 12.316, 23.68], [5.768, 1.811, 23.68]]}, "structure_relaxed_by_DFT": {"cell_angstrom": [[6.755, 0.0, 0.0], [-0.245, 13.131, 0.0], [0.0, 0.0, 29.18]], "elements": ["O", "O", "O", "O", "O", "O", "Zr", "Zr", "O", "O", "Zr", "Zr", "Zr", "Zr", "O", "O", "Zr", "Zr", "O", "O", "O", "O", "O", "O", "O", "O", "O", "O", "O", "O", "Zr", "Zr", "O", "O", "Zr", "Zr", "Zr", "Zr", "O", "O", "Zr", "Zr", "O", "O", "O", "O", "O", "O", "O", "O", "O", "O", "O", "O", "Zr", "Zr", "O", "O", "Zr", "Zr", "Zr", "Zr", "O", "O", "Zr", "Zr", "O", "O", "O", "O", "O", "O", "Mg", "Mg", "Mg", "Mg", "Mg", "Mg", "Mg", "Mg", "Mg", "Mg", "Mg", "Mg", "Mg", "Mg", "Mg", "Mg", "Mg", "Mg", "Mg", "Mg", "Mg", "Mg", "Mg", "Mg", "Mg", "Mg", "Mg", "Mg", "Mg", "Mg", "Mg", "Mg", "Mg", "Mg", "Mg", "Mg", "Mg", "Mg", "Mg", "Mg"], "positions_angstrom": [[1.728, 1.572, 5.5], [4.982, 8.137, 5.5], [4.702, 2.448, 5.938], [1.202, 9.013, 5.938], [3.224, 5.801, 6.017], [6.479, 12.367, 6.017], [6.711, 1.498, 6.373], [3.211, 8.064, 6.373], [0.113, 3.634, 6.358], [3.368, 10.199, 6.358], [4.855, 4.407, 6.643], [1.355, 10.973, 6.643], [1.436, 5.115, 6.913], [4.691, 11.681, 6.913], [6.225, 6.0, 6.698], [2.725, 12.566, 6.698], [3.099, 1.501, 6.938], [6.354, 8.067, 6.938], [2.896, 3.671, 7.44], [6.15, 10.236, 7.44], [5.1, 0.525, 7.634], [1.6, 7.091, 7.634], [1.13, 1.45, 7.989], [4.385, 8.015, 7.989], [5.102, 4.09, 8.623], [1.602, 10.656, 8.623], [1.15, 4.805, 9.0], [4.405, 11.371, 9.0], [3.37, 1.708, 9.226], [-0.13, 8.273, 9.226], [3.125, 3.917, 9.546], [6.38, 10.483, 9.546], [3.343, 5.962, 9.634], [-0.157, 12.528, 9.634], [4.875, 0.29, 9.808], [1.375, 6.855, 9.808], [1.389, 0.954, 9.969], [4.644, 7.52, 9.969], [6.167, 1.861, 10.157], [2.661, 8.428, 10.164], [6.378, 3.903, 10.255], [2.888, 10.464, 10.24], [6.159, 6.098, 10.54], [2.673, 12.661, 10.55], [1.61, 2.99, 10.797], [4.874, 9.56, 10.771], [4.41, 3.838, 11.165], [0.917, 10.39, 11.15], [1.617, 6.284, 11.771], [4.871, 12.873, 11.807], [1.201, 0.633, 12.148], [4.405, 7.239, 12.142], [6.636, 4.138, 12.389], [3.145, 10.662, 12.365], [6.375, 6.308, 12.73], [2.927, 12.88, 12.737], [3.346, 1.79, 12.822], [6.575, 8.379, 12.85], [1.31, 2.646, 12.953], [4.596, 9.232, 12.936], [4.697, 3.324, 13.152], [1.197, 9.872, 13.117], [2.644, 4.104, 13.67], [5.868, 10.78, 13.524], [2.859, 6.264, 13.37], [6.212, 12.868, 13.36], [6.137, 1.879, 13.459], [2.669, 8.449, 13.642], [4.827, 5.4, 13.879], [1.395, 11.869, 13.847], [0.956, 6.244, 14.244], [4.248, 12.8, 14.406], [8.248, 11.399, 15.857], [7.89, 6.148, 16.167], [9.773, 8.684, 15.728], [11.571, 11.232, 15.593], [7.644, 1.098, 16.173], [9.419, 3.576, 15.787], [11.421, 6.085, 15.915], [6.336, 8.746, 16.032], [10.933, 0.969, 15.912], [5.992, 3.461, 16.238], [8.167, 9.488, 18.472], [7.702, 4.241, 18.563], [9.658, 6.929, 18.514], [11.485, 9.535, 18.509], [6.633, 12.073, 18.359], [9.169, 1.696, 18.614], [10.983, 4.282, 18.552], [6.172, 6.868, 18.539], [10.055, 12.144, 18.395], [5.673, 1.629, 18.604], [8.513, 11.432, 21.067], [7.936, 6.18, 21.067], [9.913, 8.806, 21.067], [11.89, 11.432, 21.067], [7.358, 0.927, 21.067], [9.336, 3.554, 21.067], [11.313, 6.18, 21.067], [6.536, 8.806, 21.067], [10.735, 0.927, 21.067], [5.958, 3.554, 21.067], [8.32, 9.682, 23.63], [7.743, 4.429, 23.63], [9.72, 7.055, 23.63], [11.698, 9.682, 23.63], [6.92, 12.308, 23.63], [9.143, 1.803, 23.63], [11.12, 4.429, 23.63], [6.343, 7.055, 23.63], [10.298, 12.308, 23.63], [5.766, 1.803, 23.63]]}, "notes_on_the_results": {"warnings": ["By PET-MAD's energies of known phases, these two would react, by 0.15 eV an atom. This is their contact before any new phase has grown."]}, "run_times": ["search of a film's placings with PET-MAD (112 atoms): 87 s on 16 vCPUs (AMD EPYC).", "r²SCAN+rVV10 relaxation of a slab, 5 runs (40 to 112 atoms): 36 to 429 s each on 16 vCPUs (Intel Xeon).", "r²SCAN+rVV10 levels of a slab (112 atoms): 72 s on 16 vCPUs (Intel Xeon)."]}